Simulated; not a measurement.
{"formula": "Sr6PtAg2N", "space_group": "P2_1/c", "property": "plasma frequency and Fermi velocity", "method": {"name": "r²SCAN", "program": "The DFT code and BoltzTraP2 26.3.1", "known_error": "In our tests on 28 metals, its plasma frequencies missed the measured ones by 13% in the median and were mostly too high, most of all in the magnets Fe and FeSn, at 1.7 and 2.6 times the measured."}, "notes": ["BoltzTraP2 interpolated the bands from 5112 irreducible k-points. The sums over the Fermi surface are at 300 K, without spin–orbit coupling. The plasma frequency is Drude's, unscreened. All electrons are taken to have one mean free path λ, which isn't calculated. Correlations that make electrons heavier are left out."], "values": {"plasma_frequency_eV": 1.86, "rms_fermi_velocity_1e5_m_per_s": 2.5, "resistivity_times_mean_free_path_1e-16_ohm_m2": 39.2, "lowest_plasma_frequency_eV": 1.79, "highest_plasma_frequency_eV": 1.97, "resistivity_times_mean_free_path_along_best_axis_1e-16_ohm_m2": 35.4, "resistivity_times_mean_free_path_along_worst_axis_1e-16_ohm_m2": 41.9}, "structure": {"cell": {"a": 7.383, "b": 7.954, "c": 13.002, "beta": 123.9}, "sites": [["Sr", "4e", 0.16, 0.1795, 0.4521], ["Sr", "4e", 0.2759, 0.7125, 0.4497], ["Sr", "4e", 0.3678, 0.0238, 0.2665], ["Pt", "2a", 0, 0, 0], ["Ag", "4e", 0.2139, 0.0826, 0.7483], ["N", "2d", 0.5, 0, 0.5]], "relaxed_in": "r²SCAN", "starting_structure": "a calculated one from the Alexandria database"}, "ground_state": {"method": "r²SCAN", "program": "dft", "energy_above_hull_meV_per_atom": 76, "magnetic_order": "none"}, "notes_on_the_results": {"notes": ["The plasma frequency is 1.97 eV at 11° from c, 1.80 at 11° from the normal to the bc plane and 1.79 along b, with a root mean square of 1.86. On their own k-mesh, these sums have 0.67 states per eV and atom at the Fermi level.", "The resistivity times λ is 35.4 × 10⁻¹⁶ Ω m² at 8° from c, 41.1 at 8° from the normal to the bc plane and 41.9 along b, with a harmonic mean of 39.2."]}, "run_times": {"this_property": ["r²SCAN single point with band energies, 19 runs (20 atoms, 72 k-points): from 42 s (bands at 40 k-points) to 3.3 min (bands at 730 k-points) on 16 vCPUs (Intel Xeon), summing to 34 min.", "BoltzTraP2, band interpolation and Boltzmann transport, 5 runs (20 atoms): from 2 s (8 bands, 100 irreducible k-points) to 16 s (10 bands, 1,854 irreducible k-points) on 4 vCPUs (AMD EPYC), summing to 28 s.", "BoltzTraP2, band interpolation and Boltzmann transport (20 atoms, 10 bands, 5,112 irreducible k-points): 83 s on 32 vCPUs (AMD EPYC).", "Together these used 9.7 vCPU-hours."]}}